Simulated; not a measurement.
{"material": "rutile TiO₂ with 4 Al for Ti and 4 Ta for Ti in 8 formula units, in the lowest arrangement found, stress-free", "wanted": "its energy against competing phases", "series": ["rutile TiO₂ with 4 Al for Ti in 8 formula units, made neutral, in the lowest arrangement found, stress-free: what makes it neutral changes", "rutile TiO₂ with 4 Al for Ti and 4 M for Ti in 8 formula units, in the lowest arrangement found, stress-free: M changes", "rutile TiO₂ with n times 1 Al for Ti and 1 Ta for Ti, in the lowest arrangement found, stress-free: the share changes", "rutile TiO₂ with 4 M for Ti and 4 Ta for Ti in 8 formula units, in the lowest arrangement found, stress-free: M changes"], "method": "Plane-wave PAW DFT in VASP 6.6.1 (a patched build, r10), at 0 K and without spin, in a neutral periodic cell, Al₄Ta₄O₁₆. It has a cutoff of 600 eV, mostly the GW potentials, a correction for Pulay stress, and 16 k-points, moved a quarter of a step off Γ. The learned potential PET-MAD relaxed all 7 distinct arrangements of the added and missing atoms. It then searched for distortions from 188 shaken starts, and PBEsol relaxed its lowest minimum. The arrangements had two searches, of which the second and longer favoured symmetric ones, and replaced the first only if PBEsol put it 3 meV per formula unit lower. As the cell repeats, its added Al and Ta atoms form an endless network of sites under 4.7 Å apart. Each functional relaxed the atoms and the lattice itself, and went on downhill wherever a vibration at Γ was unstable, alone or with a strain, whose stiffness was taken from the learned potential. So only distortions with this cell's period were tried. Each other phase has its own search and relaxations, in a cell and on a k-mesh of its own. The α-PbO₂-type and brookite cells had no test of their vibrations in DFT. HSE06's energies are for the r²SCAN+rVV10 structures, as PBEsol's on a fine k-mesh plus the hybrid's change from it on a coarse one.", "definitions": "A formula unit is that of the undoped host, TiO₂, with its share of any added or missing atoms. Energies have no zero-point or thermal part, and no surfaces. A cell's framework is the bonds of the cations on Ti's sites, up to 1.3 times each one's mean length. The cell counts as its phase while it keeps most of the ideal framework's bonds, gains few others, and keeps roughly its shape, so it may be tilted, distorted, or rebuilt around a dopant. Coordinations are Hoppe's effective ones.", "known_errors": ["Against measurements, where the first method is judged by marks that were set beforehand.", "The enthalpy from undoped rutile to anatase, brookite and α-PbO₂-type TiO₂, in r²SCAN+rVV10, PBEsol, the LDA and HSE06: 3 changes are off by 169%, 287%, 240% and 305% of their mean size (mark 50%); the sign is right in 0, 0, 0 and 0 of 3 (mark 100%). That misses.", "Every method here puts undoped anatase, brookite and α-PbO₂-type TiO₂ below rutile, though all three are measured to lie above it.", "In four cases, finer k-meshes moved these energies by up to 1.5 meV per formula unit (6% of that difference), and HSE06's by up to 4 meV (1% of that one).", "A doped cell is one arrangement, and not an average over them. So the arrangement, and the cell's shape, can decide the sign of a change, and of a trend with the share.", "The learned potential slightly favours polar forms. Of the first 135 cells that were searched again from another seed, two ended lower, by 1 and 4 meV per formula unit. "], "the anatase phase's energy over the rutile one's, in meV per formula unit": {"r²SCAN+rVV10": 58.2, "PBEsol": 0.4, "LDA": 36.5, "HSE06": -32.1, "methods_agree_on_the_sign": "no"}, "the α-PbO₂-type phase's energy over the rutile one's, in meV per formula unit": {"r²SCAN+rVV10": -94.4, "PBEsol": -88.1, "LDA": -104.4, "HSE06": -75.0, "methods_agree_on_the_sign": "yes"}, "the brookite phase's energy over the rutile one's, in meV per formula unit": {"r²SCAN+rVV10": -7.0, "PBEsol": -28.2, "LDA": -19.0, "HSE06": -34.2, "methods_agree_on_the_sign": "yes"}, "changes": {"from": "rutile TiO₂, stress-free", "the anatase phase's energy over the rutile one's, in meV per formula unit": {"r²SCAN+rVV10": 62.5, "PBEsol": 63.2, "LDA": 71.1, "HSE06": 59.2, "methods_agree_on_the_sign": "yes"}, "the α-PbO₂-type phase's energy over the rutile one's, in meV per formula unit": {"r²SCAN+rVV10": -67.8, "PBEsol": -65.7, "LDA": -75.9, "HSE06": -68.8, "methods_agree_on_the_sign": "yes"}, "the brookite phase's energy over the rutile one's, in meV per formula unit": {"r²SCAN+rVV10": 8.7, "PBEsol": 13.1, "LDA": 12.4, "HSE06": 6.6, "methods_agree_on_the_sign": "yes"}}, "each_phase_in_r²SCAN+rVV10": {"rutile": {"space_group": "P-42_1m", "a_b_c_A": [4.558, 4.558, 2.958], "volume_per_formula_unit_A3": 30.73, "mean_bond_A_and_coordination": {"Al": [1.92, 6.0], "Ta": [1.974, 5.8]}, "framework's_bonds": {"ideal": 48, "lost": 0, "new": 0}, "largest_shift_from_an_ideal_site_A": 0.12, "HSE06_gap_eV": 4.34}, "anatase": {"space_group": "P2/c", "a_b_c_A": [3.763, 3.763, 9.574], "volume_per_formula_unit_A3": 33.9, "mean_bond_A_and_coordination": {"Al": [1.911, 5.9], "Ta": [1.969, 5.9]}, "framework's_bonds": {"ideal": 48, "lost": 0, "new": 0}, "largest_shift_from_an_ideal_site_A": 0.1, "HSE06_gap_eV": 5.57}, "α-PbO₂-type": {"space_group": "P2/c", "a_b_c_A": [4.515, 5.439, 4.874], "volume_per_formula_unit_A3": 29.91, "mean_bond_A_and_coordination": {"Al": [1.908, 6.0], "Ta": [1.973, 5.6]}, "framework's_bonds": {"ideal": 48, "lost": 0, "new": 0}, "largest_shift_from_an_ideal_site_A": 0.09, "HSE06_gap_eV": 5.35}, "brookite": {"space_group": "Pca2_1", "a_b_c_A": [9.136, 5.41, 5.117], "volume_per_formula_unit_A3": 31.61, "mean_bond_A_and_coordination": {"Ta": [1.97, 5.7], "Al": [1.909, 6.0]}, "framework's_bonds": {"ideal": 48, "lost": 0, "new": 0}, "largest_shift_from_an_ideal_site_A": 0.08, "HSE06_gap_eV": 5.59}}, "run_times": ["a search with the learned potential PET-MAD, 4 runs (24 atoms): 70 to 107 s each on 16 vCPUs (AMD EPYC, Intel Xeon).", "a search with the learned potential PET-MAD, 4 runs (24 atoms): 85 to 214 s each on 32 vCPUs (AMD EPYC, Intel Xeon).", "PBEsol relaxation in VASP, 9 runs (24 atoms): 46 to 224 s each on 16 vCPUs (AMD EPYC, Intel Xeon).", "PBEsol forces on displaced atoms in VASP, 3 runs (24 atoms): 499 to 1,073 s each on 16 vCPUs (AMD EPYC).", "r²SCAN+rVV10 relaxation in VASP, 4 runs (24 atoms): 248 to 1,019 s each on 16 vCPUs (AMD EPYC, Intel Xeon).", "PBEsol permittivity and Born charges by perturbation theory in VASP, 3 runs (24 atoms): 397 to 1,977 s each on 16 vCPUs (AMD EPYC, Intel Xeon).", "r²SCAN+rVV10 forces on displaced atoms in VASP, 4 runs (24 atoms): 421 to 616 s each on 16 vCPUs (AMD EPYC).", "r²SCAN+rVV10 relaxation under constant forces in VASP (24 atoms): 732 s on 16 vCPUs (AMD EPYC).", "r²SCAN+rVV10 levels on a fine mesh in VASP (24 atoms): 405 s on 16 vCPUs (AMD EPYC).", "PBEsol relaxation under constant forces in VASP (24 atoms): 123 s on 16 vCPUs (AMD EPYC).", "PBEsol levels on a fine mesh in VASP, 5 runs (24 atoms): 125 to 284 s each on 16 vCPUs (AMD EPYC, Intel Xeon).", "LDA relaxation in VASP, 4 runs (24 atoms): 67 to 454 s each on 16 vCPUs (AMD EPYC, Intel Xeon).", "LDA forces on displaced atoms in VASP, 2 runs (24 atoms): 289 to 383 s each on 16 vCPUs (AMD EPYC).", "LDA permittivity and Born charges by perturbation theory in VASP (24 atoms): 1,024 s on 16 vCPUs (AMD EPYC).", "LDA relaxation under constant forces in VASP (24 atoms): 104 s on 16 vCPUs (AMD EPYC).", "LDA levels on a fine mesh in VASP (24 atoms): 134 s on 16 vCPUs (AMD EPYC).", "HSE06 single point in VASP, 4 runs (24 atoms): 835 to 1,239 s each on 32 vCPUs (AMD EPYC, Intel Xeon).", "dielectric-dependent hybrid single point in VASP (24 atoms): 345 s on 32 vCPUs (AMD EPYC)."]}